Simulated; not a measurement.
{"material": "amorphous SiO₂/largely crystalline HfO₂ with an oxide layer of 50% Be and 50% V", "family": "dipole layers between amorphous silica and largely crystalline hafnia", "design": {"dopant": "V", "codopant": "Be", "share": 50}, "added_cations_1e14_per_cm2": {"Be": 3.63, "V": 3.63}, "method": "Learned potentials made this structure. NEP89 quenched the two films, and PET-MAD relaxed them, and then, with every mass set to 25 u, melted the middle of the stack at 5000 K, held it at 3200 K for 4.5 ps, cooled it to 1400 K in 9 ps and then to 100 K, and relaxed it. r²SCAN at 500 eV (PAW, Γ point, dipole correction) then relaxed it for up to 12 steps, towards 0.12 eV/Å. Atoms tagged 0 stayed where the potentials put them, and those tagged 2 moved as one body. The undoped stacks' and crystalline oxides' values were calculated beforehand in the DFT code, with the same PAW files. A threshold shift is the vacuum step of a blank, which is the same stack with a layer of HfO₂, less this stack's.", "check_against_measurements": "This method missed its check: for six elements, differences between mean shifts were 0.32 V off, where 0.25 was allowed and predicting no change gives 0.44. That supports a large change's direction, and not its size. The other quantities are unchecked. No measured shift was compared for Be. No measured shift was compared for V.", "limits": "There is no silicon channel, gate metal or fixed charge, and the layer was put at the interface by hand. The potentials have no explicit long-range electrostatics. PET-MAD's energies favour large dipoles more than r²SCAN's do, so it probably exaggerates differences between layers. The slab's free faces can set its gap. The melt's height is fixed by an assumed volume for each oxide, which the added thickness mostly repeats.", "note": "This is one small glass. Its step scatters from glass to glass by 0.6 to 1.2 V, depending on the layer, so only the mean of many is a prediction. A state's shares are as the DFT code divides it among the atoms, and another division would give other shares.", "zero_of_the_shifts": "The blank only adds HfO₂ to HfO₂, which should shift nothing, yet its vacuum step lies 0.26 ± 0.05 V from that of the stack with no layer, for an unknown cause. So the zero of these shifts is unsure by about that much, and those from the blank were mostly more negative than the measured ones.", "threshold_shift_of_all_cells_V": {"mean": 0.004, "standard_error": 0.084, "cells": 123, "mean_from_the_stack_with_no_layer": 0.261}, "r2SCAN": {"vacuum_step_hafnia_less_silica_eV": -1.407, "slab_gap_eV": 1.962, "highest_filled_state_shares": {"O": 0.95, "Si": 0.0, "Hf": 0.05, "Be": 0.0, "V": 0.0}, "lowest_empty_state_shares": {"O": 0.25, "Si": 0.0, "Hf": 0.02, "Be": 0.0, "V": 0.72}, "threshold_shift_V": -0.094, "largest_force_left_eV_per_angstrom": 0.107, "dopants": {"Be": {"effective_coordination_number": 2.94, "oxygen_bond_angstrom": 1.553, "share_of_its_oxygens_on_Si": 0.36, "share_of_its_oxygens_on_Hf": 0.45}, "V": {"effective_coordination_number": 3.75, "oxygen_bond_angstrom": 1.736, "share_of_its_oxygens_on_Si": 0.12, "share_of_its_oxygens_on_Hf": 0.76}}, "Si_O_Si_bridges": 43, "oxygens_on_one_Si": 10, "O_O_bonds": 0}, "structure_from_the_learned_potentials": {"cell_angstrom": [10.5, 10.5, 29.0], "elements": "O Si O O O O Si O O O Si O O O Si O O Si O Si O Si O O O Si O Si Si O Si Si O O O O Si O O O O O Si O O O O O Si Si Si Si O O O O O O O O Si O O Si Si Si O O Si O Si O O Hf O Hf Hf Hf Hf O Hf O Hf Hf O O Hf O Hf O Hf O Hf O O Hf O O O Hf O Hf O O O O O O O O O O Hf O O O O O O O O O O O Hf Hf Hf O Hf O O Hf O O O O Hf O Hf O Hf O O O O Be O V Be O O V O O O Be O O V Be O V O O O O", "tags": "0101000010011010010001010111010000100011110111101101010110111110100100111122112212211212121122221111122122211221212221111222122111121211122221211111111111111111111111", "positions_angstrom": [[2.121, 7.28, 5.425], [6.37, 8.564, 10.158], [10.264, 1.556, 8.16], [3.694, 10.451, 12.708], [2.691, 8.242, 7.914], [8.355, 8.876, 6.98], [4.831, 10.38, 6.309], [0.05, 10.174, 6.199], [5.497, 4.738, 11.407], [6.27, 8.581, 8.548], [0.687, 0.964, 6.936], [1.879, 0.674, 14.61], [1.441, 2.6, 10.084], [10.127, 7.461, 5.796], [8.421, 1.69, 14.643], [0.096, 8.623, 8.212], [5.405, 4.219, 6.575], [6.104, 5.62, 10.201], [1.073, 3.748, 7.765], [0.381, 2.865, 8.919], [3.674, 9.359, 5.73], [8.514, 3.987, 10.648], [3.021, 3.514, 5.902], [7.848, 8.902, 10.741], [0.8, 4.905, 5.441], [4.055, 4.855, 12.128], [4.461, 0.043, 15.683], [6.765, 4.191, 14.495], [0.868, 6.426, 6.009], [5.534, 1.382, 11.694], [1.425, 3.586, 6.19], [3.498, 0.993, 8.531], [4.831, 1.484, 5.835], [4.603, 10.494, 7.901], [7.65, 5.194, 10.005], [6.742, 6.724, 6.818], [9.913, 8.779, 6.75], [4.023, 2.496, 8.133], [3.443, 0.757, 10.128], [1.16, 4.909, 11.384], [7.839, 1.418, 13.163], [2.84, 8.613, 14.5], [6.857, 8.356, 7.062], [1.45, 7.198, 12.784], [9.175, 6.953, 12.382], [9.61, 3.615, 9.558], [6.033, 7.117, 10.739], [1.055, 6.288, 7.628], [1.809, 6.397, 11.382], [8.999, 5.522, 13.168], [1.317, 7.613, 8.517], [8.633, 8.569, 12.119], [0.813, 2.128, 5.787], [10.084, 9.226, 12.19], [2.126, 0.716, 7.679], [7.352, 1.876, 19.914], [3.311, 3.492, 11.686], [6.137, 9.443, 6.066], [7.493, 2.782, 10.982], [1.386, 7.268, 10.092], [4.461, 0.286, 11.293], [9.191, 4.353, 12.073], [3.403, 6.173, 11.402], [5.452, 5.758, 7.188], [6.73, 2.234, 12.289], [3.242, 7.932, 6.397], [4.287, 6.706, 6.581], [5.229, 9.501, 10.769], [4.372, 2.923, 6.59], [5.309, 5.519, 8.795], [1.71, 3.35, 11.502], [8.153, 0.387, 15.548], [1.042, 1.889, 19.856], [2.476, 3.328, 19.419], [2.508, 3.455, 21.554], [4.259, 4.87, 22.04], [6.047, 3.649, 19.355], [0.742, 0.874, 18.302], [4.258, 10.117, 22.053], [6.013, 5.982, 21.759], [5.941, 8.928, 19.482], [9.507, 3.452, 21.558], [0.758, 4.867, 22.04], [2.624, 8.85, 19.388], [2.189, 2.184, 17.679], [2.508, 0.73, 21.757], [9.25, 8.742, 19.01], [4.257, 8.743, 23.525], [10.39, 6.734, 16.015], [7.754, 3.494, 23.512], [3.957, 1.417, 17.299], [9.129, 0.469, 18.247], [9.509, 2.201, 23.142], [2.508, 8.703, 21.57], [4.255, 3.498, 23.511], [0.759, 10.115, 22.053], [1.121, 2.486, 12.671], [9.743, 8.567, 17.051], [8.226, 6.801, 15.943], [9.647, 5.004, 19.139], [4.482, 7.532, 19.287], [7.76, 4.867, 22.043], [0.758, 6.301, 23.57], [7.701, 9.82, 19.924], [4.259, 1.058, 23.57], [6.005, 3.457, 21.556], [6.006, 8.705, 21.57], [4.406, 2.362, 19.028], [7.467, 5.387, 13.668], [0.759, 1.057, 23.572], [0.761, 3.496, 23.51], [0.925, 4.636, 19.877], [2.509, 7.448, 23.149], [4.225, 9.968, 19.966], [7.764, 6.301, 23.573], [9.508, 0.724, 21.762], [6.01, 0.73, 21.759], [10.203, 8.118, 14.572], [7.724, 8.844, 13.432], [4.249, 6.537, 16.773], [0.652, 9.593, 19.61], [9.51, 5.98, 21.755], [9.506, 8.701, 21.568], [4.258, 6.302, 23.569], [6.457, 6.63, 16.836], [7.757, 10.115, 22.055], [6.009, 2.205, 23.14], [10.25, 2.477, 17.164], [3.561, 4.762, 15.676], [6.878, 2.446, 17.644], [10.023, 2.086, 14.625], [2.509, 2.206, 23.139], [2.229, 7.021, 18.562], [2.507, 5.982, 21.755], [5.814, 4.962, 15.546], [5.937, 10.457, 17.881], [8.316, 8.86, 15.301], [7.759, 1.056, 23.575], [9.51, 7.448, 23.149], [0.759, 8.743, 23.525], [6.01, 7.45, 23.151], [6.347, 8.566, 15.977], [7.754, 8.742, 23.526], [4.122, 4.784, 19.906], [1.834, 6.35, 15.456], [5.665, 9.828, 16.407], [9.968, 4.965, 17.106], [3.233, 10.213, 14.363], [0.887, 1.72, 13.889], [5.901, 5.244, 18.187], [4.119, 2.886, 16.015], [10.375, 3.544, 15.889], [6.048, 3.218, 13.411], [7.229, 7.775, 18.424], [1.461, 3.696, 15.568], [0.142, 8.082, 13.045], [7.89, 3.173, 15.197], [2.532, 10.223, 17.898], [3.7, 6.098, 18.407], [2.146, 7.224, 14.228], [2.882, 4.66, 17.765], [7.474, 1.1, 18.482], [7.828, 4.626, 19.878], [9.814, 6.882, 19.17], [9.962, 5.274, 14.473], [3.817, 5.091, 13.719]]}, "structure_after_r2SCAN": {"cell_angstrom": [10.5, 10.5, 29.0], "elements": "O Si O O O O Si O O O Si O O O Si O O Si O Si O Si O O O Si O Si Si O Si Si O O O O Si O O O O O Si O O O O O Si Si Si Si O O O O O O O O Si O O Si Si Si O O Si O Si O O Hf O Hf Hf Hf Hf O Hf O Hf Hf O O Hf O Hf O Hf O Hf O O Hf O O O Hf O Hf O O O O O O O O O O Hf O O O O O O O O O O O Hf Hf Hf O Hf O O Hf O O O O Hf O Hf O Hf O O O O Be O V Be O O V O O O Be O O V Be O V O O O O", "tags": "0101000010011010010001010111010000100011110111101101010110111110100100111122112212211212121122221111122122211221212221111222122111121211122221211111111111111111111111", "positions_angstrom": [[2.121, 7.28, 5.425], [6.392, 8.601, 10.148], [10.264, 1.556, 8.16], [3.673, 10.524, 12.667], [2.691, 8.242, 7.914], [8.355, 8.876, 6.98], [4.831, 10.38, 6.309], [0.05, 10.174, 6.199], [5.531, 4.781, 11.369], [6.27, 8.581, 8.548], [0.687, 0.964, 6.936], [1.815, 0.654, 14.578], [1.434, 2.599, 10.085], [10.127, 7.461, 5.796], [8.4, 1.778, 14.557], [0.096, 8.623, 8.212], [5.405, 4.219, 6.575], [6.141, 5.664, 10.171], [1.073, 3.748, 7.765], [0.381, 2.865, 8.919], [3.674, 9.359, 5.73], [8.529, 4.044, 10.608], [3.021, 3.514, 5.902], [7.882, 8.981, 10.664], [0.8, 4.905, 5.441], [4.07, 4.9, 12.034], [4.451, 0.167, 15.538], [6.762, 4.279, 14.398], [0.868, 6.426, 6.009], [5.54, 1.422, 11.62], [1.425, 3.586, 6.19], [3.498, 0.993, 8.531], [4.831, 1.484, 5.835], [4.603, 10.494, 7.901], [7.684, 5.253, 9.949], [6.742, 6.724, 6.818], [9.913, 8.779, 6.75], [4.023, 2.496, 8.133], [3.429, 0.752, 10.12], [1.192, 4.924, 11.392], [7.836, 1.478, 13.08], [2.903, 8.63, 14.433], [6.857, 8.356, 7.062], [1.47, 7.241, 12.733], [9.178, 7.028, 12.304], [9.622, 3.646, 9.532], [6.1, 7.15, 10.741], [1.055, 6.288, 7.628], [1.826, 6.416, 11.352], [8.997, 5.611, 13.104], [1.317, 7.613, 8.517], [8.689, 8.649, 12.026], [0.813, 2.128, 5.787], [10.147, 9.286, 12.098], [2.126, 0.716, 7.679], [7.274, 2.036, 19.764], [3.356, 3.522, 11.597], [6.137, 9.443, 6.066], [7.49, 2.85, 10.922], [1.35, 7.283, 10.087], [4.47, 0.308, 11.264], [9.198, 4.416, 12.034], [3.42, 6.207, 11.292], [5.452, 5.758, 7.188], [6.721, 2.291, 12.218], [3.242, 7.932, 6.397], [4.287, 6.706, 6.581], [5.236, 9.502, 10.789], [4.372, 2.923, 6.59], [5.309, 5.519, 8.795], [1.75, 3.368, 11.477], [8.053, 0.512, 15.491], [0.965, 2.063, 19.685], [2.416, 3.493, 19.243], [2.438, 3.647, 21.362], [4.188, 5.061, 21.848], [5.972, 3.835, 19.182], [0.686, 1.042, 18.134], [4.188, 10.308, 21.862], [5.943, 6.173, 21.568], [5.875, 9.102, 19.304], [9.437, 3.643, 21.366], [0.688, 5.058, 21.848], [2.56, 8.997, 19.203], [2.138, 2.332, 17.522], [2.438, 0.921, 21.566], [9.201, 8.909, 18.884], [4.187, 8.934, 23.333], [10.405, 6.888, 16.002], [7.684, 3.686, 23.321], [3.894, 1.52, 17.181], [9.069, 0.645, 18.115], [9.439, 2.392, 22.95], [2.437, 8.895, 21.378], [4.185, 3.689, 23.319], [0.689, 10.306, 21.862], [1.213, 2.51, 12.671], [9.738, 8.786, 16.929], [8.238, 6.949, 15.853], [9.587, 5.138, 18.985], [4.406, 7.691, 19.158], [7.69, 5.059, 21.852], [0.688, 6.493, 23.379], [7.631, 9.992, 19.749], [4.189, 1.25, 23.378], [5.935, 3.648, 21.364], [5.936, 8.896, 21.378], [4.349, 2.532, 18.869], [7.454, 5.484, 13.577], [0.689, 1.249, 23.38], [0.691, 3.687, 23.319], [0.878, 4.824, 19.691], [2.439, 7.64, 22.957], [4.158, 10.147, 19.764], [7.694, 6.492, 23.382], [9.438, 0.916, 21.57], [5.94, 0.921, 21.568], [10.232, 8.209, 14.501], [7.784, 8.974, 13.333], [4.22, 6.701, 16.576], [0.596, 9.762, 19.461], [9.44, 6.171, 21.564], [9.436, 8.892, 21.377], [4.188, 6.494, 23.377], [6.433, 6.789, 16.666], [7.687, 10.306, 21.864], [5.939, 2.397, 22.949], [10.178, 2.635, 17.043], [3.547, 4.84, 15.557], [6.863, 2.661, 17.494], [10.008, 2.114, 14.532], [2.439, 2.397, 22.948], [2.193, 7.204, 18.3], [2.437, 6.173, 21.563], [5.813, 5.05, 15.447], [5.902, 10.641, 17.706], [8.333, 8.981, 15.208], [7.689, 1.247, 23.383], [9.44, 7.639, 22.957], [0.689, 8.934, 23.333], [5.94, 7.642, 22.959], [6.328, 8.709, 15.835], [7.684, 8.933, 23.335], [4.06, 4.962, 19.735], [1.807, 6.423, 15.381], [5.702, 10.018, 16.231], [9.949, 5.076, 16.973], [3.206, 10.25, 14.303], [0.876, 1.726, 13.846], [5.776, 5.46, 18.048], [4.102, 2.978, 15.901], [10.332, 3.675, 15.738], [6.044, 3.269, 13.351], [7.169, 7.93, 18.274], [1.418, 3.783, 15.427], [0.192, 8.166, 12.986], [7.925, 3.288, 15.079], [2.468, 10.357, 17.714], [3.693, 6.272, 18.208], [2.149, 7.274, 14.164], [2.855, 4.816, 17.604], [7.425, 1.287, 18.319], [7.745, 4.815, 19.689], [9.758, 7.021, 18.894], [9.944, 5.38, 14.416], [3.796, 5.164, 13.611]]}, "run_times": ["melt and quench of 2 cells with the learned potential PET-MAD, 64 runs (166 atoms): 1,975 to 5,824 s each on 4 vCPUs (AMD EPYC, Intel Xeon).", "r²SCAN relaxation, 127 runs (166 atoms): 112 to 1,187 s each on 16 vCPUs (AMD EPYC, Intel Xeon).", "HSE06 single point, 4 runs (166 atoms): 580 to 856 s each on 16 vCPUs (AMD EPYC, Intel Xeon)."]}